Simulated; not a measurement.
{"formula": "CsFeF3", "space_group": "Cmmm", "property": "refractive index and optical absorption", "method": {"name": "r²SCAN+U by independent particles, moved to HSE06's gap, without excitons, local fields, phonons or spin–orbit coupling", "program": "dft", "known_error": "We have no test on magnets, and in our tests on 54 other crystals with direct gaps over 1.2 eV, it missed the refractive index measured below the gap by 3% on average."}, "notes": ["In a magnet one shift for all transitions is crude, and those within an ion's own shell, which colour many such crystals, are missing.", "The onsets share the error of HSE06's gap. In our tests on 44 magnetic insulators of 3d metals, HSE06 missed the measured gap, mostly an edge of absorption, by 0.7 eV on average, and was usually too wide.", "The remaining notes are on the crystal's structure and ground state.", "In our tests on five chlorides and bromides, the gap in r²SCAN with a U was up to 1.5 eV too narrow. We have tested no fluoride, whose gap may be several eV too narrow.", "r²SCAN+U can choose the wrong magnetic order, or give one to a crystal that really has none.", "With a U, an order of the d orbitals can distort a crystal far more than it really does."], "structure": {"cell": {"a": 5.919, "b": 6.068, "c": 4.337}, "sites": [["Cs", "2a", 0, 0, 0], ["Fe", "2c", 0.5, 0, 0.5], ["F", "2b", 0.5, 0, 0], ["F", "4f", 0.25, 0.25, 0.5]], "relaxed_in": "r²SCAN+U (U = 2.5 eV on Fe)", "starting_structure": "a calculated one from the Materials Project"}, "values": {"refractive_index_at_long_wavelengths": 1.61, "electronic_permittivity": 2.58, "refractive_index_at_589_nm": 1.62, "refractive_index_at_589_nm_by_polarisation": {"along a": 1.63, "along b": 1.61, "along c": 1.62}, "birefringence_at_long_wavelengths": 0.013, "birefringence_at_589_nm": 0.014, "abbe_number": 69, "onset_of_direct_absorption_at_1_per_μm_eV": 6.22, "onset_above_band_gap_eV": 2.04, "onset_of_direct_absorption_at_10_per_μm_eV": 6.3, "direct_absorption_at_589_nm_per_μm": 0, "efficiency_of_an_ideal_solar_cell_0.5_μm_thick_by_direct_absorption_percent": 0.0}, "ground_state": {"method": "r²SCAN+U", "program": "dft", "energy_above_hull_meV_per_atom": 20, "magnetic_order": "antiferromagnetic"}, "notes_on_the_results": {"notes": ["Every transition is moved up by 0.82 eV, which makes the least direct gap 4.18 eV, as in HSE06. That is also its band gap.", "The transition across r²SCAN+U's least direct gap is forbidden or nearly so: its Kane energy 2|p|²/m is under 0.01 eV. No transition at that point up to 3.0 eV higher has a mean Kane energy of 1 eV.", "Direct absorption that is under 1 per μm, but can still matter in a thick piece, begins at the least direct gap of 4.18 eV.", "Some polarisation reaches 1 per μm at 6.20 eV, and at 6.42 eV all of them do, a spread of 0.22 eV. By axis, it is first reached at 6.42 eV along a, 6.42 eV along b and 6.20 eV along c.", "Up to 11 eV, the mean ε₂, smoothed by 0.1 eV, has peaks of 0.26 at 6.3 eV, 1.2 at 7.4 eV, 1.5 at 8.3 eV and 1.7 at 10.1 eV.", "The remaining notes are on the crystal's structure and ground state.", "The crystal's relaxation began in space group Pm-3m with 5 atoms in the primitive cell, and didn't keep that symmetry.", "The crystal lies 20 meV per atom above another structure of this formula, one from the Materials Project in space group Cmcm."]}, "run_times": {"this_property": ["HSE06 single point with band energies (10 atoms, 45 k-points, bands at 5 k-points, spin-polarised): 18 s on 16 vCPUs (AMD EPYC).", "r²SCAN+U single point with independent-particle optics (10 atoms, 288 k-points, 144-point k-mesh for the optics, 89 bands, k·p interpolation between the k-points, spin-polarised): 76 s on 4 vCPUs (AMD EPYC).", "r²SCAN+U single point with independent-particle optics (10 atoms, 288 k-points, 1 k-point for the optics, 27 empty bands, spin-polarised): 52 s on 4 vCPUs (AMD EPYC).", "Together these used 13 vCPU-minutes."]}}